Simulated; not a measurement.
{"material": "amorphous SiO₂/largely crystalline HfO₂ with an oxide layer of 50% Ge and 50% Y", "family": "dipole layers between amorphous silica and largely crystalline hafnia", "design": {"dopant": "Y", "codopant": "Ge", "share": 50}, "added_cations_1e14_per_cm2": {"Ge": 3.63, "Y": 3.63}, "method": "Learned potentials made this structure. NEP89 quenched the two films, and PET-MAD relaxed them, and then, with every mass set to 25 u, melted the middle of the stack at 5000 K, held it at 3200 K for 4.5 ps, cooled it to 1400 K in 9 ps and then to 100 K, and relaxed it. r²SCAN at 500 eV (PAW, Γ point, dipole correction) then relaxed it for up to 12 steps, towards 0.12 eV/Å. Atoms tagged 0 stayed where the potentials put them, and those tagged 2 moved as one body. The undoped stacks' and crystalline oxides' values were calculated beforehand in the DFT code, with the same PAW files. A threshold shift is the vacuum step of a blank, which is the same stack with a layer of HfO₂, less this stack's.", "check_against_measurements": "This method missed its check: for six elements, differences between mean shifts were 0.32 V off, where 0.25 was allowed and predicting no change gives 0.44. That supports a large change's direction, and not its size. The other quantities are unchecked. No measured shift was compared for Ge. Measured with Y alone, in other stacks: −0.14 V for 0.1 nm of its oxide, and −0.22 V for 0.7 nm (Zheng et al., IEEE Transactions on Electron Devices, 2022).", "limits": "There is no silicon channel, gate metal or fixed charge, and the layer was put at the interface by hand. The potentials have no explicit long-range electrostatics. PET-MAD's energies favour large dipoles more than r²SCAN's do, so it probably exaggerates differences between layers. The slab's free faces can set its gap. The melt's height is fixed by an assumed volume for each oxide, which the added thickness mostly repeats.", "note": "This is one small glass. Its step scatters from glass to glass by 0.6 to 1.2 V, depending on the layer, so only the mean of many is a prediction. A state's shares are as the DFT code divides it among the atoms, and another division would give other shares.", "zero_of_the_shifts": "The blank only adds HfO₂ to HfO₂, which should shift nothing, yet its vacuum step lies 0.26 ± 0.05 V from that of the stack with no layer, for an unknown cause. So the zero of these shifts is unsure by about that much, and those from the blank were mostly more negative than the measured ones. This layer's mean shift is negative from the blank and positive from the stack with no layer, so the calculation doesn't show which way it moves a threshold.", "threshold_shift_of_all_cells_V": {"mean": -0.162, "standard_error": 0.073, "cells": 127, "mean_from_the_stack_with_no_layer": 0.098}, "r2SCAN": {"vacuum_step_hafnia_less_silica_eV": -1.453, "slab_gap_eV": 4.04, "highest_filled_state_shares": {"Si": 0.0, "O": 0.95, "Hf": 0.05, "Ge": 0.0, "Y": 0.0}, "lowest_empty_state_shares": {"Si": 0.0, "O": 0.41, "Hf": 0.54, "Ge": 0.04, "Y": 0.0}, "threshold_shift_V": 0.491, "largest_force_left_eV_per_angstrom": 0.072, "dopants": {"Ge": {"effective_coordination_number": 4.26, "oxygen_bond_angstrom": 1.781, "share_of_its_oxygens_on_Si": 0.18, "share_of_its_oxygens_on_Hf": 0.76}, "Y": {"effective_coordination_number": 5.15, "oxygen_bond_angstrom": 2.255, "share_of_its_oxygens_on_Si": 0.17, "share_of_its_oxygens_on_Hf": 0.72}}, "Si_O_Si_bridges": 42, "oxygens_on_one_Si": 12, "O_O_bonds": 0}, "structure_from_the_learned_potentials": {"cell_angstrom": [10.5, 10.5, 29.0], "elements": "Si O Si O O Si Si O Si O O O O Si O Si O O O O Si O Si O O Si Si Si O O O O Si O O Si O O O Si O O O Si O Si O O O O O O O Si Si O O O O O O O Si Si Si O Si O O Si O O Hf Hf Hf Hf Hf O O O Hf Hf O Hf Hf O O O O O O Hf O O O O O O Hf Hf O Hf O O O O O O Hf O O O Hf O Hf O Hf Hf O O O O O Hf O Hf O O O O O Hf Hf O Hf Hf O O O O O O O O O O O O O Ge Y O O O Y O O O Y O Y Ge O O Ge Ge", "tags": "1111001010010000000001011110000101010010101000101011001100011111111100112221222221112211211212121111121211121212221211212212121212211221211121221111111111111111111111", "positions_angstrom": [[6.98, 4.756, 8.957], [4.875, 2.574, 11.627], [3.81, 2.541, 14.636], [4.017, 8.174, 16.683], [0.617, 8.298, 5.636], [5.634, 7.336, 8.317], [5.127, 4.12, 11.197], [6.863, 6.361, 8.766], [9.743, 8.124, 11.51], [8.092, 10.269, 7.712], [0.619, 5.64, 5.772], [4.909, 8.154, 9.541], [3.835, 1.949, 5.146], [0.667, 4.243, 6.602], [4.625, 6.351, 7.491], [8.202, 0.136, 6.118], [4.425, 3.103, 7.387], [7.179, 9.641, 5.306], [0.771, 4.534, 8.2], [8.822, 2.155, 8.346], [4.677, 1.736, 8.226], [5.594, 4.208, 9.634], [8.435, 2.931, 6.98], [2.437, 9.301, 9.622], [6.31, 4.76, 12.117], [2.79, 6.302, 11.598], [3.802, 1.443, 11.127], [1.352, 7.004, 6.232], [7.817, 1.752, 5.995], [5.42, 7.312, 5.144], [9.778, 3.491, 6.28], [2.257, 2.97, 14.908], [3.579, 0.453, 5.789], [10.334, 4.054, 11.177], [2.006, 3.444, 6.169], [3.778, 8.928, 10.443], [9.753, 10.49, 5.638], [1.272, 7.04, 7.865], [3.444, 7.805, 11.579], [5.799, 8.831, 5.711], [4.225, 10.333, 11.198], [2.869, 7.014, 5.683], [7.308, 4.61, 14.846], [7.788, 0.97, 8.761], [6.238, 1.427, 8.55], [0.658, 9.84, 6.134], [8.063, 4.488, 10.117], [2.009, 0.063, 5.579], [9.886, 6.121, 9.416], [0.725, 9.852, 7.743], [0.579, 0.777, 9.827], [9.694, 1.107, 12.273], [3.978, 0.544, 7.367], [3.627, 3.347, 5.992], [1.031, 7.342, 13.83], [10.407, 8.699, 10.109], [5.976, 8.555, 7.304], [4.214, 4.76, 5.393], [7.401, 4.099, 7.503], [10.468, 6.521, 14.691], [0.383, 8.26, 12.636], [3.751, 1.787, 9.538], [9.358, 5.266, 10.691], [0.907, 5.956, 8.977], [8.352, 0.26, 11.884], [3.832, 5.059, 11.51], [0.9, 9.763, 9.342], [1.736, 8.478, 14.776], [4.566, 9.791, 5.228], [4.319, 6.324, 5.888], [6.802, 1.634, 15.721], [1.882, 6.094, 10.253], [6.875, 4.373, 22.324], [9.462, 2.62, 23.422], [4.212, 9.622, 23.415], [0.099, 6.193, 19.631], [9.464, 9.619, 23.42], [8.315, 0.873, 23.848], [5.466, 6.12, 21.839], [2.744, 6.122, 22.035], [1.628, 4.373, 22.326], [2.787, 7.893, 18.231], [1.996, 6.086, 18.319], [0.221, 2.573, 19.341], [9.461, 6.118, 23.422], [5.506, 4.375, 23.799], [6.769, 7.896, 20.24], [9.43, 7.841, 20.024], [0.256, 7.874, 23.788], [0.973, 0.856, 20.146], [4.159, 4.706, 19.473], [1.628, 7.873, 22.319], [9.279, 9.698, 18.236], [8.314, 4.373, 23.85], [0.311, 1.423, 17.514], [0.255, 4.368, 23.796], [4.033, 1.145, 13.897], [9.605, 6.561, 17.915], [0.219, 9.482, 19.697], [0.478, 2.124, 11.218], [5.182, 5.319, 16.477], [6.877, 7.867, 22.32], [1.48, 7.869, 20.159], [2.741, 2.624, 22.038], [1.108, 3.776, 17.776], [6.635, 9.51, 18.098], [4.25, 7.88, 19.571], [0.217, 2.615, 21.84], [4.893, 2.262, 19.704], [7.996, 6.118, 22.028], [6.457, 6.66, 18.127], [5.462, 2.63, 21.839], [6.878, 0.872, 22.32], [2.741, 9.623, 22.027], [8.074, 7.945, 18.406], [5.504, 0.874, 23.787], [5.775, 7.24, 16.124], [5.505, 9.641, 19.745], [8.315, 7.865, 23.848], [8.734, 2.183, 19.13], [7.991, 2.624, 22.034], [3.065, 7.876, 23.846], [3.064, 2.653, 18.665], [4.212, 2.624, 23.425], [1.336, 9.175, 17.999], [1.626, 0.872, 22.321], [5.542, 6.712, 14.171], [3.065, 0.871, 23.846], [6.755, 4.473, 20.132], [0.214, 9.624, 21.835], [5.506, 7.873, 23.791], [2.132, 2.181, 16.766], [6.048, 3.556, 16.312], [3.064, 4.376, 23.856], [4.213, 6.123, 23.424], [5.49, 6.206, 19.748], [5.464, 9.618, 21.832], [7.789, 7.549, 16.273], [1.422, 4.344, 20.209], [4.915, 3.718, 14.272], [0.221, 6.118, 21.842], [5.874, 9.442, 15.063], [0.255, 0.867, 23.794], [7.988, 9.62, 22.038], [9.471, 4.46, 19.688], [9.155, 6.579, 11.666], [7.238, 0.566, 13.027], [4.099, 0.473, 19.405], [8.657, 10.379, 15.585], [2.534, 4.407, 18.805], [3.632, 9.716, 14.824], [7.912, 4.169, 17.29], [4.23, 2.421, 16.268], [6.18, 2.635, 18.244], [7.787, 0.824, 17.622], [8.548, 9.148, 11.883], [7.941, 0.665, 10.345], [2.22, 0.351, 16.002], [0.248, 9.945, 16.243], [6.505, 0.879, 20.218], [8.973, 5.769, 15.946], [7.109, 0.164, 14.741], [2.338, 1.814, 11.734], [2.014, 6.28, 13.017], [5.99, 5.091, 13.786], [7.949, 3.797, 18.998]]}, "structure_after_r2SCAN": {"cell_angstrom": [10.5, 10.5, 29.0], "elements": "Si O Si O O Si Si O Si O O O O Si O Si O O O O Si O Si O O Si Si Si O O O O Si O O Si O O O Si O O O Si O Si O O O O O O O Si Si O O O O O O O Si Si Si O Si O O Si O O Hf Hf Hf Hf Hf O O O Hf Hf O Hf Hf O O O O O O Hf O O O O O O Hf Hf O Hf O O O O O O Hf O O O Hf O Hf O Hf Hf O O O O O Hf O Hf O O O O O Hf Hf O Hf Hf O O O O O O O O O O O O O Ge Y O O O Y O O O Y O Y Ge O O Ge Ge", "tags": "1111001010010000000001011110000101010010101000101011001100011111111100112221222221112211211212121111121211121212221211212212121212211221211121221111111111111111111111", "positions_angstrom": [[6.999, 4.757, 8.951], [4.905, 2.532, 11.616], [3.985, 2.34, 14.603], [4.19, 7.955, 16.651], [0.617, 8.298, 5.636], [5.634, 7.336, 8.317], [5.176, 4.07, 11.173], [6.863, 6.361, 8.766], [9.81, 8.068, 11.502], [8.092, 10.269, 7.712], [0.619, 5.64, 5.772], [4.927, 8.136, 9.546], [3.835, 1.949, 5.146], [0.667, 4.243, 6.602], [4.625, 6.351, 7.491], [8.202, 0.136, 6.118], [4.425, 3.103, 7.387], [7.179, 9.641, 5.306], [0.771, 4.534, 8.2], [8.822, 2.155, 8.346], [4.677, 1.736, 8.226], [5.63, 4.168, 9.613], [8.435, 2.931, 6.98], [2.464, 9.272, 9.61], [6.379, 4.667, 12.089], [2.851, 6.256, 11.558], [3.83, 1.4, 11.125], [1.352, 7.004, 6.232], [7.817, 1.752, 5.995], [5.42, 7.312, 5.144], [9.778, 3.491, 6.28], [2.438, 2.774, 14.897], [3.579, 0.453, 5.789], [10.377, 4.018, 11.148], [2.006, 3.444, 6.169], [3.796, 8.901, 10.439], [9.753, 10.49, 5.638], [1.272, 7.04, 7.865], [3.474, 7.772, 11.574], [5.799, 8.831, 5.711], [4.262, 10.298, 11.174], [2.869, 7.014, 5.683], [7.465, 4.421, 14.796], [7.788, 0.97, 8.761], [6.238, 1.427, 8.55], [0.658, 9.84, 6.134], [8.098, 4.476, 10.09], [2.009, 0.063, 5.579], [9.908, 6.119, 9.42], [0.725, 9.852, 7.743], [0.607, 0.748, 9.825], [9.732, 1.061, 12.239], [3.978, 0.544, 7.367], [3.627, 3.347, 5.992], [1.13, 7.25, 13.79], [10.462, 8.658, 10.104], [5.976, 8.555, 7.304], [4.214, 4.76, 5.393], [7.401, 4.099, 7.503], [10.592, 6.434, 14.675], [0.462, 8.183, 12.619], [3.753, 1.774, 9.541], [9.394, 5.231, 10.679], [0.924, 5.951, 8.973], [8.398, 0.196, 11.856], [3.899, 5.029, 11.464], [0.928, 9.734, 9.334], [1.877, 8.359, 14.723], [4.566, 9.791, 5.228], [4.319, 6.324, 5.888], [7.011, 1.424, 15.72], [1.924, 6.066, 10.229], [7.073, 4.121, 22.284], [9.66, 2.368, 23.383], [4.41, 9.37, 23.375], [0.306, 5.941, 19.58], [9.662, 9.368, 23.38], [8.513, 0.621, 23.808], [5.664, 5.869, 21.8], [2.942, 5.87, 21.995], [1.826, 4.121, 22.286], [2.973, 7.655, 18.198], [2.215, 5.842, 18.296], [0.422, 2.323, 19.298], [9.659, 5.867, 23.382], [5.704, 4.124, 23.759], [6.978, 7.651, 20.202], [9.64, 7.582, 19.981], [0.454, 7.623, 23.749], [1.173, 0.604, 20.108], [4.355, 4.467, 19.476], [1.826, 7.621, 22.279], [9.465, 9.46, 18.201], [8.512, 4.121, 23.81], [0.513, 1.195, 17.486], [0.453, 4.116, 23.756], [4.178, 0.954, 13.84], [9.816, 6.307, 17.87], [0.414, 9.236, 19.65], [0.524, 2.085, 11.213], [5.353, 5.088, 16.476], [7.075, 7.616, 22.28], [1.69, 7.636, 20.119], [2.939, 2.373, 21.999], [1.323, 3.544, 17.738], [6.816, 9.244, 18.045], [4.453, 7.632, 19.516], [0.415, 2.363, 21.8], [5.103, 2.01, 19.676], [8.194, 5.867, 21.989], [6.66, 6.413, 18.103], [5.66, 2.379, 21.799], [7.076, 0.621, 22.281], [2.939, 9.372, 21.987], [8.283, 7.698, 18.366], [5.702, 0.622, 23.748], [5.954, 7.02, 16.136], [5.702, 9.388, 19.702], [8.513, 7.614, 23.808], [8.934, 1.932, 19.098], [8.189, 2.372, 21.994], [3.263, 7.624, 23.806], [3.294, 2.415, 18.626], [4.41, 2.372, 23.385], [1.51, 8.918, 17.95], [1.824, 0.62, 22.281], [5.661, 6.519, 14.193], [3.263, 0.619, 23.806], [6.97, 4.233, 20.093], [0.412, 9.372, 21.795], [5.704, 7.621, 23.752], [2.347, 1.964, 16.742], [6.241, 3.336, 16.279], [3.262, 4.124, 23.816], [4.411, 5.871, 23.385], [5.689, 5.959, 19.715], [5.662, 9.366, 21.792], [7.975, 7.3, 16.247], [1.63, 4.084, 20.17], [5.084, 3.518, 14.247], [0.419, 5.866, 21.802], [6.057, 9.256, 15.035], [0.453, 0.616, 23.754], [8.186, 9.368, 21.998], [9.678, 4.213, 19.629], [9.21, 6.527, 11.676], [7.305, 0.464, 13.023], [4.304, 0.223, 19.363], [8.84, 10.154, 15.538], [2.746, 4.161, 18.771], [3.826, 9.519, 14.783], [8.11, 3.923, 17.244], [4.435, 2.19, 16.22], [6.374, 2.409, 18.215], [7.977, 0.57, 17.596], [8.616, 9.09, 11.866], [7.951, 0.616, 10.334], [2.439, 0.132, 16.0], [0.449, 9.736, 16.2], [6.716, 0.622, 20.166], [9.166, 5.528, 15.902], [7.29, -0.029, 14.717], [2.372, 1.751, 11.756], [2.083, 6.178, 12.973], [6.121, 4.912, 13.778], [8.151, 3.544, 18.954]]}, "run_times": ["melt and quench of 2 cells with the learned potential PET-MAD, 64 runs (166 atoms): 2,985 to 5,822 s each on 4 vCPUs (AMD EPYC, Intel Xeon).", "r²SCAN relaxation, 128 runs (166 atoms): 103 to 894 s each on 16 vCPUs (AMD EPYC, Intel Xeon).", "HSE06 single point, 4 runs (166 atoms): 470 to 863 s each on 16 vCPUs (AMD EPYC, Intel Xeon)."]}